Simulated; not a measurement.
{"formula": "CaCO3", "space_group": "P321", "property": "surface energy and band edges", "of": {"face": "(0 0 0 1)", "termination": "half a plane of Ca, with CO3 at 1.47 Å beneath it as cut"}, "method": {"name": "r²SCAN on a slab, with HSE06 for the band edges that are marked so", "program": "dft", "known_error": "In our tests on ten faces, ionisation energies were on average 0.4 eV off in HSE06 and 0.8 in r²SCAN, and up to 1.1 and 1.7 too low (MgO), and seven faces' affinities 0.3 and 0.4 eV off on average, and up to 0.9 and 1.2; the surface energy is untested."}, "notes": ["The cut leaves half of one plane on each side, and a face that ends in a whole plane can have very different values.", "The cut breaks 14.0 Ca–O (2.37 Å) bonds per nm², for the two new faces together.", "The slab is bare and stoichiometric. A learned potential (PET-OMat) chose its cut and starting positions, from which r²SCAN relaxed it, with its middle held. A reconstruction may have been missed.", "The remaining notes are on the crystal's structure and ground state.", "The gap in r²SCAN is typically 20 to 30% too narrow, by our tests."], "caution": "Some of these results are doubtful; see the notes after them.", "values": {"surface_energy_J_per_m2": 0.73, "ionisation_energy_eV": 5.79, "electron_affinity_eV": 0.07, "ionisation_energy_hse06_eV": 6.73, "electron_affinity_hse06_eV": -0.31, "tensile_surface_stress_averaged_over_directions_N_per_m": 0.6, "outer_atoms_move_out_from_slab_middle_A": {"Ca": -0.28}}, "measured": ["Measured on CaCO3 (R-3c): surface energy 0.23 J/m² (single crystal, 298 K)."], "structure": {"cell": {"a": 4.978, "c": 8.618}, "sites": [["Ca", "1a", 0, 0, 0], ["Ca", "2d", "1/3", "2/3", 0.3347], ["C", "1b", 0, 0, 0.5], ["C", "2d", "1/3", "2/3", 0.8296], ["O", "3f", 0.7417, 0, 0.5], ["O", "6g", 0.077, 0.4063, 0.8297]], "relaxed_in": "r²SCAN", "starting_structure": "a calculated one from the Materials Project", "slab": {"atoms": 90, "thickness_A": 25.9, "surface_cell": {"a": 4.98, "b": 8.62, "gamma": 90.0}}}, "ground_state": {"method": "r²SCAN", "program": "dft", "energy_above_hull_meV_per_atom": 8, "magnetic_order": "none"}, "notes_on_the_results": {"notes": ["Relaxing moves O atoms by up to 1.9 Å, so the values are of a face that has rearranged, and may no longer end as it was cut.", "The slab's lowest empty level lies 0.5 eV below the crystal's conduction band. It isn't counted as a state of the face, since it is bound by under 0.7 eV, if at all, and so probably spreads into the vacuum.", "The surface stress isn't converged with thickness: a thinner slab gives 0.2 N/m.", "The remaining notes are on the crystal's structure and ground state.", "The crystal's relaxation began in space group C2 with 15 atoms in the primitive cell, and ended within 0.03 Å of the higher symmetry of space group P321.", "The crystal lies 8 meV per atom above another structure of this formula, a measured one (COD 9000965) in space group R-3c."]}, "run_times": {"this_property": ["The learned potential PET-OMat, first guess at the structure, which DFT may not use (15 atoms): 14 s on 4 vCPUs (AMD EPYC).", "The learned potential PET-OMat, screening and relaxations of candidate slabs, 3 runs (at most 128 atoms): from 1.8 min (1 face) to 12 min (13 faces) on 16 vCPUs (AMD EPYC), summing to 19 min.", "r²SCAN relaxation in a fixed cell, 6 runs (8 k-points, cell with vacuum): from 25 s (60 atoms, 6 steps) to 2.1 min (90 atoms, 9 steps) on 16 vCPUs, summing to 7.2 min.", "r²SCAN single point, 10 runs: from 10 s (60 atoms, 3 k-points, cell with vacuum) to 98 s (75 atoms, 15 k-points, cell with vacuum) on 16 vCPUs, summing to 6.7 min.", "r²SCAN single point, 2 runs (15 atoms): 32 s (80 k-points) and 37 s (90 k-points) on 4 vCPUs (Intel Xeon).", "r²SCAN single point with band energies, 3 runs (cell with vacuum): from 1.8 min (90 atoms, 10 k-points, bands at 22 k-points) to 7.1 min (90 atoms, 15 k-points, bands at 29 k-points) on 16 vCPUs, summing to 12 min.", "r²SCAN single point with band energies, 2 runs (15 atoms, bands at 1 k-point): 9 s (36 k-points) and 11 s (50 k-points) on 4 vCPUs (Intel Xeon).", "HSE06 single point with band energies (15 atoms, 36 k-points, bands at 5 k-points): 29 s on 16 vCPUs (Intel Xeon).", "HSE06 single point, 3 runs (cell with vacuum): from 59 s (60 atoms, 3 k-points) to 1.7 min (60 atoms, 6 k-points) on 16 vCPUs (Intel Xeon), summing to 3.9 min.", "Together these used 13 vCPU-hours.", "These runs were for 3 cuts of its faces together."]}}